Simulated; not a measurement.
{"formula": "MgVCoRu", "space_group": "F-43m", "property": "relaxed structure and formation energy", "method": {"name": "r²SCAN", "program": "dft", "known_error": "On magnetic metals in our tests, it missed measured formation enthalpies by 0.08 eV per atom and volumes by 2% on average. Its competing phases and elements may have used any of our builds. Put on one zero, their energies agreed within 0.13 meV per atom in nine of ten, but about one magnetic run in fifty ended in another state."}, "notes": ["A learned potential took the relaxation's first steps, and DFT finished it. No distortion of lower symmetry was looked for, except any that an order of spins or orbitals brings, so the crystal may be unstable against one.", "The hull is built from a list of measured and predicted phases of these elements, in the same method. Most of those were relaxed by a learned potential and then loosely by DFT, which in a few left the potential's cell as it was.", "In our tests the cohesive energies of 22 transition metals missed by 0.4 eV per atom on average, and a compound carries its elements' errors in proportion.", "The states at the Fermi level are averaged over about 0.1 eV.", "Our list of phases has no other structure of this formula, so none was compared.", "r²SCAN puts the magnetic metals Cr, Fe and Co too low in energy beside many of their compounds, so one that has been made can seem unstable, most of all where that element is among its competing phases. In our tests, the formation energies of CoSb, Co₂P, Zr₂Co, HfCo₂, FeGe, FeSi and Cr₃Si lay about 0.1 to 0.2 eV per atom above measured ones, but those of Pt's alloys with Cr or Fe (CrPt₃, FePt, FePt₃ and Fe₃Pt) lay about as far below.", "r²SCAN can give a metal moments that are too large, or that the real one lacks, and can choose the wrong order."], "structure": {"cell": {"a": 5.919}, "sites": [["Mg", "4a", 0, 0, 0], ["V", "4b", 0.5, 0.5, 0.5], ["Co", "4c", 0.25, 0.25, 0.25], ["Ru", "4d", 0.75, 0.75, 0.75]], "relaxed_in": "r²SCAN", "before_relaxation": {"source": "a calculated one from the Alexandria database", "space_group": "F-43m", "cell": {"a": 5.964}, "sites": [["Mg", "4a", 0, 0, 0], ["V", "4b", 0.5, 0.5, 0.5], ["Co", "4c", 0.25, 0.25, 0.25], ["Ru", "4d", 0.75, 0.75, 0.75]]}}, "values": {"formation_energy_eV_per_atom": -0.103, "energy_above_hull_meV_per_atom": 104, "cohesive_energy_eV_per_atom": 4.45, "band_gap_eV": 0.0, "states_at_fermi_level_per_eV_per_atom": 0.19, "unenhanced_sommerfeld_coefficient_mJ_per_K2_per_mol_of_atoms": 0.44, "density_g_per_cm3": 7.53, "volume_Å3_per_atom": 12.96, "magnetic_order": "antiferromagnetic", "kind_of_order_is_decided_in_this_method": true, "net_moment_μB_per_formula_unit": 0.0, "dimensions_of_bonding": 3, "is_polar": false, "nearest_neighbours_Å": {"Mg–Co": 2.56, "Mg–Ru": 2.56, "V–Co": 2.56}, "neighbours": {"Mg": "4 Co at 2.56 Å, 4 Ru at 2.56 Å and 6 V at 2.96 Å", "V": "4 Co at 2.56 Å, 4 Ru at 2.56 Å and 6 Mg at 2.96 Å", "Co": "4 Mg at 2.56 Å, 4 V at 2.56 Å and 6 Ru at 2.96 Å", "Ru": "4 Mg at 2.56 Å, 4 V at 2.56 Å and 6 Co at 2.96 Å"}, "lowest_mixture_of_other_formulas": [{"formula": "MgV2Ru3", "space_group": "P4/mmm", "share_of_atoms": 0.5, "formation_energy_eV_per_atom": -0.361, "structure_is_from": "OQMD"}, {"formula": "VCo", "space_group": "Pm-3m", "share_of_atoms": 0.167, "formation_energy_eV_per_atom": -0.155, "structure_is_from": "the Materials Project"}, {"formula": "Co", "share_of_atoms": 0.167}, {"formula": "Mg", "share_of_atoms": 0.167}], "energy_above_that_mixture_meV_per_atom": 104}, "notes_on_the_results": {"notes": ["The formation energy is relative to hcp Mg, bcc V, ferromagnetic fcc Co (lower in r²SCAN than its usual form) and hcp Ru.", "It has no gap, as the valence and conduction bands overlap, by at least 0.61 eV."]}, "run_times": {"relaxation_and_ground_state": ["The learned potential PET-OMat, first guess at the structure, which DFT may not use (4 atoms): 9 s on 4 vCPUs (AMD EPYC).", "r²SCAN single point (4 atoms, 6×6×6 k-mesh, spin-polarised): 20 s on 4 vCPUs (Intel Xeon).", "r²SCAN relaxation (4 atoms, 9×9×9 k-mesh, spin-polarised, 5 steps): 18 s on 4 vCPUs (Intel Xeon).", "r²SCAN relaxation (4 atoms, 16×16×16 k-mesh, spin-polarised, 5 steps): 19 s on 16 vCPUs (Intel Xeon).", "r²SCAN single point, 10 runs (light settings): from 6 s (4 atoms, 9×9×9 k-mesh) to 63 s (16 atoms, 6×6×6 k-mesh, spin-polarised) on 4 vCPUs (Intel Xeon), summing to 5.2 min.", "r²SCAN single point (8 atoms, 2,048 k-points, spin-polarised): 48 s on 16 vCPUs (Intel Xeon).", "r²SCAN single point with band energies, 3 runs (8 atoms, 2,048 k-points, spin-polarised): from 38 s (bands at 16 k-points) to 56 s (bands at 604 k-points) on 16 vCPUs (Intel Xeon), summing to 2.4 min.", "Together these used 81 vCPU-minutes."]}}